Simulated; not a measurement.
{"formula": "Rb2BaAs2O6", "space_group": "C2/m", "property": "spin–orbit splittings at the band edges", "method": {"name": "r²SCAN with spin–orbit coupling", "program": "dft", "known_error": "In our tests on 11 semiconductors with no atom heavier than tellurium, r²SCAN's split-off energies were typically 5% under the measured ones (in Carrier and Wei, arXiv:cond-mat/0403409), while its gaps are usually too narrow, and its spin splittings have had only one test against measurement (Sakano et al., arXiv:1205.3005)."}, "notes": ["The bands, and so the gap, were made self-consistent with spin–orbit coupling, with no atom moved.", "The crystal has an inversion, which with time reversal keeps every level twofold, so no band's spins are split.", "Coordinates of k are in the reciprocal axes of the conventional cell.", "The remaining notes are on the crystal's structure and ground state.", "The gap in r²SCAN is typically 20 to 30% too narrow, by our tests."], "structure": {"cell": {"a": 10.965, "b": 6.332, "c": 7.517, "beta": 123.44}, "sites": [["Rb", "4i", 0.2086, 0, 0.6921], ["Ba", "2a", 0, 0, 0], ["As", "4i", 0.4666, 0, 0.3163], ["O", "4i", 0.2831, 0, 0.1528], ["O", "8j", 0.0415, 0.2791, 0.2893]], "relaxed_in": "r²SCAN", "starting_structure": "a calculated one from the Alexandria database"}, "values": {"r²SCAN_gap_without_the_coupling_eV": 4.28, "r²SCAN_gap_with_the_coupling_eV": 4.28, "valence_top_at": "near k = (0.02, 0.01, −0.49)", "conduction_bottom_at": "zone-boundary point k = (1, 0, −0.5)", "valence_spin_splitting_meV": 0, "valence_spin_splitting_coefficient_α_eV_Å": 0, "conduction_spin_splitting_meV": 0, "conduction_spin_splitting_coefficient_α_eV_Å": 0}, "ground_state": {"method": "r²SCAN", "program": "dft", "energy_above_hull_meV_per_atom": 77, "magnetic_order": "none"}, "notes_on_the_results": {"notes": ["Without the coupling, neither edge is a threefold level that lies clear of the other bands, so no split-off energy is given."]}, "run_times": {"this_property": ["r²SCAN+SOC single point with band energies (11 atoms, 45 k-points, with a search for the band edges over many further k-points): 31 s on 16 vCPUs (Intel Xeon)."]}}